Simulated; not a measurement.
{"formula": "La2MgPt4Si3", "space_group": "P-4m2", "property": "phonon-limited electrical resistivity", "method": {"name": "An attempt at harmonic phonons and their coupling to the electrons by linear response in PBEsol, with spin–orbit coupling", "program": "dft", "known_error": "In our tests on 16 heavy metals it gave 0.6 to 1.3 times the measured resistivities, and typically 0.85 times."}, "notes": ["The second relaxation has no spin–orbit coupling.", "It's in PBEsol since we don't run r²SCAN's linear response with spin–orbit coupling."], "structure": {"cell": {"a": 4.303, "c": 10.158}, "sites": [["La", "2g", 0, 0.5, 0.2522], ["Mg", "1a", 0, 0, 0], ["Pt", "1c", 0.5, 0.5, 0.5], ["Pt", "1d", 0, 0, 0.5], ["Pt", "2g", 0, 0.5, 0.8625], ["Si", "1b", 0.5, 0.5, 0], ["Si", "2g", 0, 0.5, 0.6242]], "relaxed_in": "r²SCAN", "starting_structure": "a calculated one from the Alexandria database"}, "values": {"resistivity_300K_microohm_cm": null}, "ground_state": {"method": "r²SCAN", "program": "dft", "energy_above_hull_meV_per_atom": 14, "magnetic_order": "none"}, "notes_on_the_results": {"notes": ["No value is given. In PBEsol it has an imaginary harmonic phonon, of 3.9i meV at q = (0.25, 0.25, 0.5) in the reciprocal axes of the cell that is given. The crystal may distort, or be held by its atoms' own motion, or the functional may be wrong. A mode this small can also come from too few k-points. In that phonon, Pt has 75% of the atoms' mean square displacement and Si 25%. That displacement is 100% in the plane of a and b. Of the mean square motion between Pt and its nearest neighbours (Si and Mg), 14% is along the bonds and the rest across them. For the linear response, the crystal was first relaxed again in PBEsol, where its volume is 2.0% smaller."]}, "run_times": {"this_property": ["PBEsol single point, 2 runs (10 atoms): 10 s (64 k-points) and 28 s (486 k-points) on 4 vCPUs (Intel Xeon).", "PBEsol relaxation (10 atoms, 196 k-points, 5 steps): 25 s on 4 vCPUs (Intel Xeon).", "PBEsol+SOC DFPT electron–phonon coupling with its ground state, Boltzmann resistivity and Eliashberg equations, stopped early after an imaginary phonon (10 atoms, 216 k-points, 8-point q-mesh): 18 min on 60 vCPUs (Intel Xeon).", "Together these used 18 vCPU-hours."]}}